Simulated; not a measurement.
{"formula": "Ca2AcPaSe6", "space_group": "R3", "property": "electric field gradients and quadrupole couplings", "method": {"name": "r²SCAN+rVV10", "program": "dft", "known_error": "In our tests on 74 crystals, 83 quadrupole couplings of various elements lay typically 10% from the measured ones, and within 25% four times in five, though small ones can be far off."}, "notes": ["The gradients are for atoms at rest. Vzz is the tensor's principal value of largest size. A coupling is the size of eQVzz/h, for the isotope's tabulated quadrupole moment Q (Stone, IAEA, INDC(NDS)-0833, 2021). A site's number counts its element's sites in the structure's order. The gradients are calculated with harder PAW data than usual, which can change the gradients at elements other than Pa by about a tenth.", "Spin–orbit coupling is left out, which can move the gradients at and beside Pa. In our tests it moved some heavy elements' by next to nothing, and Bi's in Bi₂Se₃ by over half.", "The remaining notes are on the crystal's structure and ground state.", "Few compounds of Pa have been made, so a missing competing phase is likelier than usual.", "The gap in r²SCAN+rVV10 is typically 20 to 30% too narrow, by our tests.", "With spin–orbit coupling a gap in r²SCAN+rVV10 is usually too narrow, so it needn't be nearer the real one than the gap without."], "structure": {"cell": {"a": 7.382, "c": 19.663}, "sites": [["Ca", "3a", 0, 0, 0], ["Ca", "3a", 0, 0, 0.4882], ["Ac", "3a", 0, 0, 0.2021], ["Pa", "3a", 0, 0, 0.688], ["Se", "9b", 0.0254, 0.7254, 0.5964], ["Se", "9b", 0.0306, 0.3363, 0.761]], "relaxed_in": "r²SCAN+rVV10", "starting_structure": "a calculated one from the Alexandria database"}, "values": {"sites": {"Ca1": {"Vzz_1e21_V_per_m2": 0.1, "asymmetry": 0.0, "isotope": "43Ca", "quadrupole_coupling_size_MHz": 0.099, "highest_NQR_line_MHz": 0.021}, "Ca2": {"Vzz_1e21_V_per_m2": 0.4, "asymmetry": 0.0, "isotope": "43Ca", "quadrupole_coupling_size_MHz": 0.394, "highest_NQR_line_MHz": 0.084}, "Ac": {"Vzz_1e21_V_per_m2": 10.3, "asymmetry": 0.0}, "Pa": {"Vzz_1e21_V_per_m2": -4.87, "asymmetry": 0.0, "Vzz_axis": "along c"}, "Se1": {"Vzz_1e21_V_per_m2": -2.31, "asymmetry": 0.07}, "Se2": {"Vzz_1e21_V_per_m2": -2.21, "asymmetry": 0.59}}}, "ground_state": {"method": "r²SCAN+rVV10", "program": "dft", "energy_above_hull_meV_per_atom": 97, "magnetic_order": "none"}, "run_times": {"this_property": ["r²SCAN+rVV10 single point with electric field gradients (10 atoms, 5×5×5 k-mesh, 800 eV cutoff): 1.8 min on 16 vCPUs (Intel Xeon)."]}}